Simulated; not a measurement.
{"formula": "SrCu3Ti4O12", "space_group": "Im-3", "property": "orbital make-up of the electronic states", "method": {"name": "r²SCAN+U (U = 3 eV on Cu and 1.4 eV on Ti), with Löwdin's projections of the states", "program": "our DFT code", "known_error": "In our tests on eleven compounds of Cr to Ni, VASP's U, which acts on other orbitals than our DFT code's, gave the d states 1 to 9 points more of the valence edge, in one made the lowest empty state another band's, and moved the d states' centre up by up to 0.4 eV and the anion's p down by up to 0.6 in the five where those were compared, while another choice of orbitals often changes a share by 10 to 60% of itself."}, "notes": ["Our DFT code projects the states on free atoms' orbitals, made orthogonal by Löwdin's method, and our own script averages over energy, so counts and shares are approximate.", "A shell's centre is the mean energy of the middle 80% of its filled states, over all its element's atoms, and its marks are the means around their 10% and 90% points. Its count includes its share of the bonds, so a formally empty shell has one too.", "What a shell has below the lowest energy that is counted, as in the 2s bands of N, O and F, is left out, so its count can be short.", "Energies are from the valence-band top, and states are counted down to −12 eV. A shell may have gaps between its marks, so its centre is a mean and needn't be a level. Weight in a distant band can pull a mark far out, and the centre too.", "The U lowers the filled states of the shell that it acts on and raises the empty ones, so these figures depend on its size.", "The shares of the highest filled and the lowest empty state are means over any states that are degenerate with them. Those within 0.3 eV can differ, since a flatter band nearby can outweigh that state.", "The rest of the states lies in shells that aren't named, such as most elements' outer s, or in no orbital, as between the atoms. Most metals' empty p shells aren't projected on, so their neighbours' counts and shares take in part of that weight.", "The empty d shell of Sr is projected on for the shares, and not for the counts.", "The d shell of Sr is wide enough to take in part of the neighbours' states, so its weight in the filled states can be too high.", "The remaining notes are on the crystal's structure and ground state.", "In our tests on ten oxides and oxychlorides of divalent Cu, the gap in r²SCAN with a U missed measured ones by 0.4 eV on average, and was from 1.0 too narrow to 0.4 too wide.", "r²SCAN+U can choose the wrong magnetic order, or give one to a crystal that really has none."], "caution": "The crystal's structure or ground state is in some doubt; see the notes after the results.", "structure": {"cell": {"a": 7.437}, "sites": [["Sr", "2a", 0, 0, 0], ["Cu", "6b", 0, 0.5, 0.5], ["Ti", "8c", 0.25, 0.25, 0.25], ["O", "24g", 0, 0.1805, 0.3049]], "relaxed_in": "r²SCAN+U (U = 3 eV on Cu and 1.4 eV on Ti)", "starting_structure": "a calculated one from the Materials Project"}, "values": {"filled_shells": {"Cu 3d": {"electrons_per_atom": 9.2, "centre_eV": -3.32, "lower_mark_eV": -5.3, "upper_mark_eV": -1.4}, "Ti 3d": {"electrons_per_atom": 1.9, "centre_eV": -3.48, "lower_mark_eV": -5.1, "upper_mark_eV": -1.3}, "O 2p": {"electrons_per_atom": 5.0, "centre_eV": -2.71, "lower_mark_eV": -4.9, "upper_mark_eV": -0.8}}, "shares_within_0.3_eV_of_the_valence_band_top_percent": {"O 2p": 73, "Cu 3d": 17, "Ti 3d": 7, "the rest": 3}, "shares_within_0.3_eV_of_the_conduction_band_bottom_percent": {"Cu 3d": 52, "Ti 3d": 27, "O 2p": 17, "the rest": 3}, "shares_of_the_highest_filled_state_percent": {"O 2p": 77, "Cu 3d": 16, "Ti 3d": 4, "the rest": 2}, "shares_of_the_lowest_empty_state_percent": {"Cu 3d": 52, "Ti 3d": 36, "O 2p": 9, "the rest": 3}}, "ground_state": {"method": "r²SCAN+U", "program": "our DFT code", "energy_above_hull_meV_per_atom": 10, "magnetic_order": "antiferromagnetic"}, "notes_on_the_results": {"notes": ["The remaining notes are on the crystal's structure and ground state.", "The electrons with a U may settle in several states, and this is the lowest that a search found in this cell."]}, "run_times": {"this_property": ["Our DFT code, r²SCAN+U single point with density of states, 2 runs (40 atoms, 4×4×4 k-mesh, 8×8×8 k-mesh for the density of states, spin-polarised): 66 to 74 s each on 16 vCPUs (AMD EPYC).", "Of these, the runs added for the analysis of the shells (methods run: r²SCAN+U) used 20 vCPU-minutes.", "Of these, the runs added for the analysis of the band edges (methods run: r²SCAN+U) used 18 vCPU-minutes.", "A calculation may also rest on runs that weren't added for it."]}}